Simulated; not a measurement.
{"reaction": "[Sb(OH)₆]⁻ + C₂H₅NO₂ ⇌ [Sb(C₂H₄NO₂)(OH)₅]⁻ + H₂O", "what": "Exchange of hydroxide, oxide or water for C₂H₅NO₂, to give Sb(V) with 1 × glycinate, at a net charge of −1", "ligand": {"name": "glycinate", "as_a_neutral_molecule": "C₂H₅NO₂", "SMILES_without_its_movable_protons,_and_with_its_donors_numbered": "[NH2:1]CC([O-:2])=[O:3]"}, "about": "An equilibrium in water at 25 °C and infinite dilution, of the sort that decides what wet etches, cleans and polishes dissolve and keep in solution. A complex here has one central atom, and is given in its lowest form found, with whatever number of bound waters that has. Ions and ligands are crossed to fill series, so many of these species would really precipitate, polymerise or react further, or form too slowly to be seen, and none of that is considered.", "series": ["Exchange of hydroxide, oxide or water for C₂H₅NO₂, to give M(V) with 1 × glycinate, at a net charge of −1", "Exchange of hydroxide, oxide or water for L, with a charge of 0, to give Sb(V) with 1 × L, at a net charge of −1", "Exchange of hydroxide, oxide or water for C₂H₅NO₂, to give Sb(V) with n × glycinate, at a net charge of −1", "Exchange of hydroxide, oxide or water for C₂H₅NO₂, to give Sb(V) with 1 × glycinate, at a net charge of q"], "method": {"solvent": "There are two models of the water, both inside a continuum. The fuller one gives each solute 12 explicit outer waters, beyond any that are bound to its centre. The other has no outer waters. The continuum has no hydrogen bonds, and hydrates small or highly charged ions too weakly, so without outer waters a reaction that neutralises charge is often too favourable by many powers of ten.", "structures": "The learned potential OrbMol-v2, with a cheap continuum and corrections from DFT, searched the number of bound waters, the donors, the protons' places, the shape and the conformation. The lowest forms were then relaxed in B3LYP-D4 by PySCF, in C-PCM water with SMD's radii, with def2-SVP on H to F, def2-TZVP on heavier atoms (less the main groups' f functions), and diffuse functions on N, chalcogens and halogens. They were ranked by their free energy in ωB97M-V, the main method, less 8 kJ/mol for each bound water, which is our estimate of its gain from outer waters. The lowest was given outer waters, as were any close second and any likely form with one or two more bound waters, which may last only among outer ones. The lowest of those was then taken, by that method and the potential's vibrations, or by DFT's own where those were in doubt. It's used in every method. The model with no outer waters uses the form from which that cluster was begun, which needn't be its own lowest. Except under its clusters, a species is described below as it is with no outer waters.", "outer_waters": "The learned potential searched about 250 arrangements of the outer waters on that form, and B3LYP-D4 relaxed the whole of the likeliest cluster in which the solute keeps its protons and ligands. Its vibrations are from one-sided differences of DFT's forces, less the potential's estimate of their anharmonic error. A solute X has the chemical potential of X(H₂O)₁₂, less that of (H₂O)₁₂ at a twelfth of the liquid's concentration. One minimum so stands for the liquid's many arrangements. Bound waters may come off as it relaxes, which leaves more than 12 outer ones, and those further ones are subtracted at water's own chemical potential. The solute's conformation isn't searched again among the waters, so it may keep an inner hydrogen bond that they would really open. A free ligand, or an ion with only water's ligands, usually has the mean of two or three independent searches. Any CCSD(T) value with outer waters is ωB97M-V's, plus what CCSD(T) changes in the reaction without them, in which each proton is for this counted as H₃O⁺ less H₂O. There is none if a species has another form among the waters.", "free_energies": "All methods share the terms for nuclear motion: a rigid rotor with B3LYP-D4's unscaled harmonic vibrations, from differences of its forces, with Grimme's free-rotor entropy for modes under about 100 cm⁻¹. Small imaginary wavenumbers, which waters' nearly free turns often give, count as real. The terms include the spin's multiplicity and the symmetry number, which for a complex and its clusters is that of its donors on the nearest ideal polyhedron, halved if it's chiral and its ligand isn't. A linear complex has the whole molecule's, if that is larger. Other forms, conformers and orbital degeneracy aren't counted. Solutes are at 1 mol/L, and water is the pure liquid.", "energies": "Final energies are single points by PySCF, in the def2-TZVPD basis with density fitting, in SMD's continuum of water at 25 °C, with SMD18's radii for Br and I and at least 2 Å for each metal. Elements past Kr have def2's scalar-relativistic core potentials, and there is no other relativity, no spin–orbit coupling and no counterpoise correction. The second continuum is C-PCM, with 1.2 times the van der Waals radii (1.32 Å for H, and at least 2.4 Å for metals) and no surface tensions. The values in a vacuum are on the same structures. There most ions with two or more negative charges don't bind their last electrons, which only the basis holds in. CCSD(T) is a composite estimate of its basis limit in a vacuum, with ωB97M-V's solvation energy added: Hartree–Fock in quadruple zeta, MP2's correlation extrapolated from triple and quadruple zeta (both by PySCF), and Psi4's DLPNO-CCSD(T) less its local MP2 in triple zeta, with its normal cut-offs, but for a tight one on pairs and looser ones on triples. The bases are jun-cc-pV(n+d)Z for H, B to F and Al to Cl, cc-pwCVnZ for the d block, and aug-cc-pwCVnZ less its highest diffuse shell for the heavier p block, with core potentials from Cu on. The d block's outer cores and the heavier p block's d shells are correlated, and other cores are frozen. On 14 small reactions of ours, the local approximation was 0.014 eV (0.6% of their mean size) from canonical CCSD(T) on average, and at most 0.04 eV (3%), and bound every complex a little too weakly.", "water": "With outer waters, a water molecule's chemical potential is the step from (H₂O)₁₂ to (H₂O)₁₃, by the means of about 16 searches of each. Without them, it's that of one molecule in the continuum, at 55.34 mol/L.", "properties": "Charges, spins and Wiberg's bond orders are of ωB97M-V's orbitals in SMD, in intrinsic atomic orbitals that are built on the free atoms' Hartree–Fock orbitals. The frontier levels are that calculation's too, where the lowest empty one is often a diffuse state, and the dipole is about the centre of mass.", "tests": "Of 464 species that were searched again with twice the starts, 13 came out over 14 kJ/mol lower with outer waters, which is 2.5 powers of ten in a constant, and 13 as much higher. The largest fall was 25 kJ/mol. Of 925 searches of outer waters on ions that had several, 1 ended over 25 kJ/mol above their middle one, or the lower of two. Such a stray is left out, but wouldn't be noticed in a complex with a ligand, which nearly always has only one. In 189 reactions with no outer waters, ωB97M-V/def2-QZVPPD was 2.9 kJ/mol from the main method on average (4.2% of their free energies' mean size). In 189 reactions with no outer waters, ωB97M-V by Psi4 was 0.9 kJ/mol from the main method on average (1.3% of their free energies' mean size).", "runs": "The runs below include those on rival forms, whose warnings needn't apply to the forms that are used."}, "results": [{"model": "with 12 outer waters", "equation": "[Sb(OH)₆]⁻ + C₂H₅NO₂ ⇌ [Sb(C₂H₄NO₂)(OH)₅]⁻ + H₂O", "known_error": "We found too few measured constants of this sort to check it. As a rough guide, this is the check of our binding constants. Against 553 binding constants that were measured, or follow from measured constants, ωB97M-V's values with 12 outer waters were 2.5 powers of ten off on average (50% of their mean size), with a mean error of +1.8.", "scatter": "Independent searches of one solute's outer waters scatter by about 6 kJ/mol, which here is a standard deviation of about 1.3 in the value.", "log₁₀ K of exchange": {"ωB97M-V": -2.9, "PBE0-D3(BJ)": -2.7, "r²SCAN-D4": -4.0, "CCSD(T)": -2.7}, "agreement": "The 4 methods agree in sign, and span 1.3, or 45% of ωB97M-V's value. They share the structures and the model of the water, whose errors aren't in that spread."}, {"model": "with no outer waters", "equation": "[Sb(OH)₆]⁻ + C₂H₅NO₂ ⇌ [Sb(C₂H₄NO₂)(OH)₅]⁻ + H₂O", "known_error": "We found too few measured constants of this sort to check it. As a rough guide, this is the check of our binding constants. Against 553 binding constants that were measured, or follow from measured constants, ωB97M-V's values with no outer waters were 9.3 powers of ten off on average (185% of their mean size), with a mean error of +9.3.", "log₁₀ K of exchange": {"ωB97M-V": -1.6, "PBE0-D3(BJ)": -1.1, "r²SCAN-D4": -1.9, "LC-ωPBE-D3(BJ)": -1.4, "CCSD(T)": -1.5}, "agreement": "The 5 methods agree in sign, and span 0.8, or 50% of ωB97M-V's value. They share the structures and the model of the water, whose errors aren't in that spread.", "in_another_continuum": {"ωB97M-V in C-PCM": -0.2}}], "free_energy's_parts_kJ_per_mol": {"ωB97M-V energy in a vacuum": -129.8, "ωB97M-V SMD solvation": 121.8, "B3LYP-D4 nuclear motion, with spin and symmetry": 17.4, "total with no outer waters": 9.4, "ωB97M-V change to the model with outer waters": 7.1, "total with 12 outer waters": 16.5}, "species": [{"species": "[Sb(OH)₆]⁻", "spin": "singlet", "coordination_number": 6, "shape": "octahedral", "bonds_to_the_centre": [{"donor": "OH", "B3LYP-D4_lengths_Å": [2.013, 2.02, 2.02, 2.02, 2.021, 2.027], "ωB97M-V_bond_orders": [0.57, 0.56, 0.56, 0.56, 0.56, 0.56]}], "ωB97M-V_charges_e": {"Sb": 2.39, "OH, on average": -0.56}, "most_positive_proton": {"on": "O", "ωB97M-V_charge_e": 0.393, "B3LYP-D4_bond_length_Å": 0.97}, "ωB97M-V_levels_eV": {"highest filled": -10.612, "lowest empty": 0.404}, "ωB97M-V_dipole_D": 3.66, "ωB97M-V_SMD_solvation_energy_kJ_per_mol": -309.4, "CCSD_T1_diagnostic": 0.0146, "B3LYP-D4_zero_point_energy_kJ_per_mol": 206.2, "B3LYP-D4_symmetric_stretch_of_the_bonds_to_the_centre_cm⁻¹": 555, "symmetry_number": 24, "searched": {"relaxations by the learned potential": 264, "constitutions ranked by DFT": 6, "forms that DFT began to relax": 5}, "its_clusters_with_outer_waters": [{"hydrogen_bonds_given_to_the_outer_waters": 6, "hydrogen_bonds_taken_from_them": 9, "ωB97M-V_charge_on_them_e": -0.35, "B3LYP-D4_bonds_to_the_centre_Å": {"OH": [2.006, 2.013, 2.022, 2.024, 2.035, 2.04]}, "ωB97M-V_chemical_potential_less_that_with_no_outer_waters_kJ_per_mol": 4.0}, {"hydrogen_bonds_given_to_the_outer_waters": 6, "hydrogen_bonds_taken_from_them": 9, "ωB97M-V_charge_on_them_e": -0.33, "B3LYP-D4_bonds_to_the_centre_Å": {"OH": [2.011, 2.015, 2.018, 2.019, 2.023, 2.037]}, "ωB97M-V_chemical_potential_less_that_with_no_outer_waters_kJ_per_mol": 5.3}, {"hydrogen_bonds_given_to_the_outer_waters": 6, "hydrogen_bonds_taken_from_them": 8, "ωB97M-V_charge_on_them_e": -0.3, "B3LYP-D4_bonds_to_the_centre_Å": {"OH": [2.009, 2.017, 2.018, 2.019, 2.029, 2.043]}, "ωB97M-V_chemical_potential_less_that_with_no_outer_waters_kJ_per_mol": 5.3}]}, {"species": "C₂H₅NO₂", "spin": "singlet", "the_ligands'_movable_protons_are_on": {"amine N": 1}, "most_positive_proton": {"on": "N", "ωB97M-V_charge_e": 0.39, "B3LYP-D4_bond_length_Å": 1.029}, "ωB97M-V_most_negative_donor's_charge_e": -0.76, "ωB97M-V_levels_eV": {"highest filled": -9.966, "lowest empty": 1.012}, "ωB97M-V_dipole_D": 15.44, "ωB97M-V_SMD_solvation_energy_kJ_per_mol": -195.6, "CCSD_T1_diagnostic": 0.016, "B3LYP-D4_zero_point_energy_kJ_per_mol": 213.5, "symmetry_number": 1, "searched": {"relaxations by the learned potential": 264, "constitutions ranked by DFT": 4, "forms that DFT began to relax": 11}, "its_clusters_with_outer_waters": [{"hydrogen_bonds_given_to_the_outer_waters": 3, "hydrogen_bonds_taken_from_them": 3, "ωB97M-V_charge_on_them_e": -0.06, "ωB97M-V_chemical_potential_less_that_with_no_outer_waters_kJ_per_mol": -8.4}, {"hydrogen_bonds_given_to_the_outer_waters": 2, "hydrogen_bonds_taken_from_them": 3, "ωB97M-V_charge_on_them_e": -0.11, "ωB97M-V_chemical_potential_less_that_with_no_outer_waters_kJ_per_mol": -5.4}, {"hydrogen_bonds_given_to_the_outer_waters": 3, "hydrogen_bonds_taken_from_them": 5, "ωB97M-V_charge_on_them_e": -0.12, "ωB97M-V_chemical_potential_less_that_with_no_outer_waters_kJ_per_mol": -6.4}]}, {"species": "[Sb(C₂H₄NO₂)(OH)₅]⁻", "spin": "singlet", "coordination_number": 6, "shape": "octahedral", "opposite_each_other": ["OH and OH", "OH and OH", "OH and amine N of C₂H₄NO₂"], "bonds_to_the_centre": [{"donor": "amine N of C₂H₄NO₂", "B3LYP-D4_lengths_Å": [2.243], "ωB97M-V_bond_orders": [0.4]}, {"donor": "OH", "B3LYP-D4_lengths_Å": [1.986, 1.998, 2.003, 2.013, 2.017], "ωB97M-V_bond_orders": [0.62, 0.6, 0.59, 0.57, 0.57]}], "ωB97M-V_charges_e": {"Sb": 2.36, "C₂H₄NO₂": -0.61, "OH, on average": -0.55}, "most_positive_proton": {"on": "O", "ωB97M-V_charge_e": 0.399, "B3LYP-D4_bond_length_Å": 0.971}, "ωB97M-V_levels_eV": {"highest filled": -9.893, "lowest empty": 0.374}, "ωB97M-V_dipole_D": 16.45, "ωB97M-V_SMD_solvation_energy_kJ_per_mol": -352.4, "CCSD_T1_diagnostic": 0.0154, "B3LYP-D4_zero_point_energy_kJ_per_mol": 359.7, "symmetry_number": 4, "searched": {"relaxations by the learned potential": 176, "constitutions ranked by DFT": 17, "forms that DFT began to relax": 8}, "B3LYP-D4_harmonic_wavenumbers_cm⁻¹": "41 60 110 128 136 148 178 192 195 212 226 228 232 244 252 266 272 286 402 502 516 536 559 562 585 589 608 631 744 903 908 910 919 930 980 1067 1167 1171 1196 1318 1362 1411 1456 1549 1597 3070 3152 3377 3450 3517 3769 3770 3772 3775", "B3LYP-D4_atoms_Å": "Sb 0.000 0.000 0.000; N -1.743 1.397 -0.203; C -3.041 0.885 -0.691; C -3.039 0.541 -2.186; O -2.041 0.885 -2.880; O -4.069 -0.034 -2.615; H -1.867 1.802 0.731; H -1.427 2.165 -0.807; H -3.812 1.655 -0.528; H -3.322 0.000 -0.107; O 1.550 -1.230 0.279; O 0.465 0.370 -1.895; O -0.713 -0.172 1.879; O -1.118 -1.544 -0.617; O 1.047 1.645 0.501; H 2.321 -0.725 0.587; H -0.377 0.579 -2.372; H -0.206 -0.848 2.359; H -1.664 -1.870 0.117; H 1.043 1.746 1.467", "its_clusters_with_outer_waters": [{"hydrogen_bonds_given_to_the_outer_waters": 6, "hydrogen_bonds_taken_from_them": 8, "ωB97M-V_charge_on_them_e": -0.28, "B3LYP-D4_bonds_to_the_centre_Å": {"amine N of C₂H₄NO₂": [2.217], "OH": [1.991, 1.996, 1.997, 2.019, 2.036]}, "ωB97M-V_chemical_potential_less_that_with_no_outer_waters_kJ_per_mol": -3.8}], "the_first_cluster's_B3LYP-D4_atoms_Å": "Sb 0.000 0.000 0.000; N -1.549 1.584 -0.081; C -2.918 1.241 -0.511; C -3.033 0.826 -1.976; O -2.085 1.051 -2.765; O -4.138 0.299 -2.311; H -1.616 1.996 0.867; H -1.176 2.348 -0.680; H -3.560 2.127 -0.374; H -3.315 0.447 0.130; O 1.426 -1.392 0.108; O 0.400 0.328 -1.929; O -0.488 -0.217 1.964; O -1.331 -1.384 -0.526; O 1.271 1.497 0.470; H 2.318 -1.021 -0.111; H -0.429 0.641 -2.368; H -0.090 -1.053 2.304; H -2.046 -1.562 0.138; H 1.180 1.766 1.407; O -3.785 -1.562 -4.255; H -4.546 -2.160 -4.197; H -3.972 -0.845 -3.595; O 0.921 -2.583 2.492; H 1.287 -2.269 1.627; H 1.637 -2.452 3.132; O -5.501 -1.291 -0.608; H -6.181 -0.768 -0.158; H -5.037 -0.649 -1.208; O 2.863 1.182 -2.626; H 2.822 2.085 -2.249; H 1.946 0.846 -2.455; O -1.537 -2.680 -2.937; H -1.475 -2.184 -2.088; H -2.318 -2.303 -3.396; O -0.658 3.933 -1.598; H 0.319 3.889 -1.467; H -0.940 4.710 -1.093; O 2.028 3.462 -1.158; H 2.554 4.113 -0.670; H 1.782 2.758 -0.496; O -2.965 0.124 2.926; H -2.032 -0.030 2.616; H -2.978 -0.150 3.855; O -3.454 -1.989 1.116; H -4.216 -1.752 0.534; H -3.432 -1.285 1.800; O -2.155 2.823 2.561; H -2.594 1.975 2.785; H -1.249 2.711 2.916; O 0.464 1.994 3.185; H 0.955 1.881 4.013; H 0.134 1.095 2.934; O 3.898 -0.416 -0.649; H 3.604 0.201 -1.368; H 4.258 0.161 0.041"}], "run_times": ["a search by a learned potential (OrbMol-v2, with a cheap continuum), with single points by B3LYP-D4 in C-PCM water in PySCF, 4 runs (3 to 13 atoms): 18 to 89 s each on 8 vCPUs (AMD EPYC, Intel Xeon).", "relaxation of the likeliest forms by B3LYP-D4 in C-PCM water, in PySCF, 2 runs (13 to 20 atoms): 206 to 638 s each on 8 vCPUs (AMD EPYC).", "a search by a learned potential (OrbMol-v2, with a cheap continuum), with single points and forces by B3LYP-D4 in C-PCM water in PySCF, 2 runs (13 to 23 atoms): 68 to 576 s each on 8 vCPUs (AMD EPYC, Intel Xeon).", "relaxation of the likeliest forms by B3LYP-D4 in C-PCM water, in PySCF, 3 runs (3 to 10 atoms): 17 to 198 s each on 4 vCPUs (AMD EPYC).", "vibrations by B3LYP-D4 in C-PCM water, in PySCF, 2 runs (3 to 10 atoms): 5 to 87 s each on 4 vCPUs (AMD EPYC).", "def2-TZVPD single points in PySCF, in four functionals in SMD water, and in ωB97M-V also in C-PCM and a vacuum, 9 runs (3 to 20 atoms): 11 to 787 s each on 4 vCPUs (AMD EPYC, Intel Xeon).", "vibrations by B3LYP-D4 in C-PCM water, in PySCF, 2 runs (13 to 20 atoms): 135 to 509 s each on 16 vCPUs (Intel Xeon).", "a search of outer waters by a learned potential (OrbMol-v2, with a cheap continuum), 7 runs (46 to 56 atoms): 685 to 1,175 s each on 32 vCPUs (AMD EPYC).", "relaxation with outer waters by B3LYP-D4 in C-PCM water, in PySCF, 7 runs (46 to 56 atoms): 357 to 972 s each on 16 vCPUs (AMD EPYC, Intel Xeon).", "vibrations with outer waters by B3LYP-D4 in C-PCM water, in PySCF, 12 runs (46 to 56 atoms): 1,158 to 2,134 s each on 32 vCPUs (AMD EPYC, Intel Xeon).", "def2-TZVPD single points in PySCF, in three functionals in SMD water, 6 runs (46 to 49 atoms): 569 to 889 s each on 16 vCPUs (AMD EPYC, Intel Xeon).", "def2-TZVPD single points in PySCF, in three functionals in SMD water (56 atoms): 917 s on 32 vCPUs (AMD EPYC)."]}